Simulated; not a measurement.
{"formula": "LaGa6", "space_group": "P4/nbm", "property": "orbital make-up of the electronic states", "method": {"name": "r²SCAN, with Löwdin's projections of the states", "program": "our DFT code", "known_error": "In our tests on 61 crystals, our DFT code and VASP agreed within 0.05 eV on a centre and 1 point on a share nine times in ten, but another choice of orbitals often changes a share by 10 to 60% of itself, and typically moves a centre by 0.1 eV, or by 0.3 for an early metal's d and 0.7 for a metal's p."}, "notes": ["Our DFT code projects the states on free atoms' orbitals, made orthogonal by Löwdin's method, and our own script averages over energy, so counts and shares are approximate.", "A shell's centre is the mean energy of the middle 80% of its filled states, over all its element's atoms, and its marks are the means around their 10% and 90% points. Its count includes its share of the bonds, so a formally empty shell has one too.", "Energies are from the Fermi level, and states are counted down to −12 eV, or −17 for La 5d, Ga 4s and Ga 4p. A shell may have gaps between its marks, so its centre is a mean and needn't be a level. Weight in a distant band can pull a mark far out, and the centre too.", "Densities of states are of both spins, and are converged to about 5%, except beside narrow peaks and in dips. Those at the Fermi level are averaged over about 0.1 eV, so beside a steep edge they take in its tail.", "The rest of the states lies in shells that aren't named, such as most elements' outer s, or in no orbital, as between the atoms. Most metals' empty p shells aren't projected on, so their neighbours' counts and shares take in part of that weight.", "The d shell of La is wide enough to take in part of the neighbours' states, so its weight in the filled states and at the Fermi level can be too high.", "The f shell of La is empty in the free atom, so its count is mixed in from other states, and its weight in the filled states and at the Fermi level depends much on the projection.", "The remaining notes are on the crystal's structure and ground state.", "A real form can lie above another if it is made at high pressure or temperature. DFT can also misrank two forms, as r²SCAN puts rutile above anatase, and hcp Co above bcc."], "values": {"filled_shells": {"La 5d": {"electrons_per_atom": 2.3, "centre_eV": -2.55, "lower_mark_eV": -7.5, "upper_mark_eV": -0.5}, "La 4f": {"electrons_per_atom": 0.2, "centre_eV": -1.95, "lower_mark_eV": -5.3, "upper_mark_eV": -0.3}, "Ga 4s": {"electrons_per_atom": 1.0, "centre_eV": -6.76, "lower_mark_eV": -10.0, "upper_mark_eV": -2.7}, "Ga 4p": {"electrons_per_atom": 2.0, "centre_eV": -3.61, "lower_mark_eV": -8.4, "upper_mark_eV": -1.0}}, "states_at_the_fermi_level_per_eV_per_atom": 0.17, "mean_states_per_eV_per_atom_in_ranges_from_the_fermi_level": {"−1.5 to 0 eV": 0.33, "−0.3 to 0 eV": 0.16, "0 to 0.3 eV": 0.21, "0 to 1.5 eV": 0.47}, "shares_at_the_fermi_level_percent": {"Ga 4p": 49, "La 5d": 26, "Ga 4s": 16, "La 4f": 6, "the rest": 2}, "states_at_the_fermi_level_per_eV_per_atom_of_its_element": {"La 5d": 0.31, "La 4f": 0.071, "Ga 4s": 0.031, "Ga 4p": 0.097}}, "structure": {"origin_choice": 2, "cell": {"a": 6.084, "c": 7.687}, "sites": [["La", "2c", 0.75, 0.25, 0], ["Ga", "4g", 0.25, 0.25, 0.161], ["Ga", "8m", 0.0186, 0.9814, 0.3422]], "relaxed_in": "r²SCAN", "starting_structure": "a calculated one from the Materials Project"}, "ground_state": {"method": "r²SCAN", "program": "our DFT code", "energy_above_hull_meV_per_atom": 15, "magnetic_order": "none"}, "notes_on_the_results": {"notes": ["Within 1.5 eV of the Fermi level the density of states, per eV and atom and averaged over about 0.1 eV, is highest (0.82) at the upper end of that range. Within 1.5 eV of the Fermi level it is lowest (0.13) at −0.05 eV.", "The remaining notes are on the crystal's structure and ground state.", "The crystal lies 15 meV per atom above another structure of this formula, one from our own calculations in space group C2/m."]}, "run_times": {"this_property": ["Our DFT code, r²SCAN single point with density of states (14 atoms, 180 k-points, 1,089-point k-mesh for the density of states): 19 s on 16 vCPUs (AMD EPYC)."]}}